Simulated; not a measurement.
{"series": "Pd adatoms at a close-packed step of metals' fcc (100) faces", "what_changes": "the substrate's metal", "about": "These values are gathered from the members' own records, and the series may have further members that aren't given here. A pair of members is compared in the methods that have both. The methods disagree on it if two put it in opposite orders, each by more than any stated margin, and it's otherwise too close to tell if one is within that margin. Signs are counted likewise. A percentage is null where the mean size is within the margin. Agreement between methods doesn't show that they're right.", "quantities": [{"quantity": "barrier for hopping along the step's foot, in eV", "methods_and_checks": ["Plane-wave PAW in the DFT code. Sites and paths were searched on a learned potential that was corrected to each member's first method, and were converged in every semilocal one, while any hybrid's values are single points. The steps lie only four to six rows apart, and wider terraces weren't tried. That, the slab's thinness and its k-mesh can each move a small value by a large part of itself. A barrier for hopping is the highest saddle on the lowest route that was found from the adatom's lowest site to a copy of it, less that site's energy. Against 5 measured barriers along steps, r²SCAN+rVV10's median error is 35% (0.27 eV), and against 10 measured Ehrlich–Schwoebel barriers it is 0.15 eV (120% of their mean size), with 0.68 eV the worst. PBEsol's are 39% and 136%, and RPBE's 30% and 98%. Always guessing the median measured value would err by 18% and 0.05 eV (44%), so both miss our marks. It was noticed afterwards that one measured descent probably counts from a trap at the step's brink. Counted so, r²SCAN+rVV10's median error falls to 0.10 eV (85%), which still misses. Real steps have kinks, at which descent can be easier."], "members": [{"member": "Al(100)", "r²SCAN+rVV10": 0.639, "PBEsol": 0.616, "RPBE": 0.54}, {"member": "fcc Co(100)", "RPBE": 0.225, "r²SCAN+rVV10": 0.272}, {"member": "Ni(100)", "RPBE": 0.299, "r²SCAN+rVV10": 0.396}, {"member": "Cu(100)", "r²SCAN+rVV10": 0.389, "PBEsol": 0.396, "RPBE": 0.324}, {"member": "Rh(100)", "note": "Its own record lists a doubt.", "PBEsol": 0.558, "r²SCAN+rVV10": 0.528, "RPBE": 0.438}, {"member": "Pd(100)", "note": "Its own record lists a doubt.", "PBEsol": 0.515, "r²SCAN+rVV10": 0.494, "RPBE": 0.41}, {"member": "Ag(100)", "r²SCAN+rVV10": 0.462, "PBEsol": 0.486, "RPBE": 0.375}, {"member": "Ir(100)", "r²SCAN+rVV10": 0.598, "PBEsol": 0.638, "RPBE": 0.501}, {"member": "Pt(100)", "note": "Its own record lists a doubt.", "r²SCAN+rVV10": 0.539, "PBEsol": 0.587, "RPBE": 0.455}, {"member": "Au(100)", "r²SCAN+rVV10": 0.514, "PBEsol": 0.56, "RPBE": 0.421}], "agreement": {"margin": 0.02, "RPBE against r²SCAN+rVV10": {"on_each_member's_sign": {"agree": 10, "disagree": 0}, "on_each_pair's_order": {"agree": 41, "disagree": 0, "too_close_to_tell": 4}, "mean_difference": -0.0843, "mean_absolute_difference_as_percent_of_the_mean_size": 17.4, "mean_absolute_difference_in_changes_between_members_as_percent_of_their_mean_size": 13.8}, "PBEsol against r²SCAN+rVV10": {"on_each_member's_sign": {"agree": 8, "disagree": 0}, "on_each_pair's_order": {"agree": 24, "disagree": 1, "too_close_to_tell": 3}, "mean_difference": 0.0241, "mean_absolute_difference_as_percent_of_the_mean_size": 5.7, "mean_absolute_difference_in_changes_between_members_as_percent_of_their_mean_size": 29.3}}}, {"quantity": "energy at the step's foot, from the terrace, in eV", "methods_and_checks": ["Plane-wave PAW in the DFT code. Sites and paths were searched on a learned potential that was corrected to each member's first method, and were converged in every semilocal one, while any hybrid's values are single points. The steps lie only four to six rows apart, and wider terraces weren't tried. That, the slab's thinness and its k-mesh can each move a small value by a large part of itself. It is negative where the step's foot binds the adatom more strongly than the terrace does. It wasn't checked against measurements."], "members": [{"member": "Al(100)", "r²SCAN+rVV10": -0.307, "PBEsol": -0.254, "RPBE": -0.209}, {"member": "fcc Co(100)", "RPBE": -0.308, "r²SCAN+rVV10": -0.546}, {"member": "Ni(100)", "RPBE": -0.293, "r²SCAN+rVV10": -0.376}, {"member": "Cu(100)", "r²SCAN+rVV10": -0.512, "PBEsol": -0.504, "RPBE": -0.345}, {"member": "Rh(100)", "note": "Its own record lists a doubt.", "PBEsol": -0.383, "r²SCAN+rVV10": -0.343, "RPBE": -0.241}, {"member": "Pd(100)", "note": "Its own record lists a doubt.", "PBEsol": -0.347, "r²SCAN+rVV10": -0.368, "RPBE": -0.245}, {"member": "Ag(100)", "r²SCAN+rVV10": -0.409, "PBEsol": -0.393, "RPBE": -0.247}, {"member": "Ir(100)", "r²SCAN+rVV10": -0.272, "PBEsol": -0.299, "RPBE": -0.145}, {"member": "Pt(100)", "note": "Its own record lists a doubt.", "r²SCAN+rVV10": -0.138, "PBEsol": -0.154, "RPBE": -0.044}, {"member": "Au(100)", "r²SCAN+rVV10": -0.253, "PBEsol": -0.239, "RPBE": -0.127}], "agreement": {"margin": 0.02, "RPBE against r²SCAN+rVV10": {"on_each_member's_sign": {"agree": 10, "disagree": 0}, "on_each_pair's_order": {"agree": 37, "disagree": 2, "too_close_to_tell": 6}, "mean_difference": 0.132, "mean_absolute_difference_as_percent_of_the_mean_size": 37.5, "mean_absolute_difference_in_changes_between_members_as_percent_of_their_mean_size": 36.0}, "PBEsol against r²SCAN+rVV10": {"on_each_member's_sign": {"agree": 8, "disagree": 0}, "on_each_pair's_order": {"agree": 23, "disagree": 2, "too_close_to_tell": 3}, "mean_difference": 0.00363, "mean_absolute_difference_as_percent_of_the_mean_size": 7.5, "mean_absolute_difference_in_changes_between_members_as_percent_of_their_mean_size": 26.7}}}, {"quantity": "adsorption energy at the step's foot, in eV", "methods_and_checks": ["Plane-wave PAW in the DFT code. Sites and paths were searched on a learned potential that was corrected to each member's first method, and were converged in every semilocal one, while any hybrid's values are single points. The steps lie only four to six rows apart, and wider terraces weren't tried. That, the slab's thinness and its k-mesh can each move a small value by a large part of itself. An adsorption energy is from the clean slab and the free atom, and is negative where the atom binds. Against 26 measured adsorption energies of metal atoms, nearly all on metals, r²SCAN+rVV10's median error is 26% (0.53 eV; always guessing the measured median gives 15%), and it binds too strongly in 21. That misses our mark of 10%."], "members": [{"member": "Al(100)", "r²SCAN+rVV10": -5.575, "PBEsol": -5.643, "RPBE": -4.452}, {"member": "fcc Co(100)", "RPBE": -3.518, "r²SCAN+rVV10": -4.67}, {"member": "Ni(100)", "RPBE": -3.372, "r²SCAN+rVV10": -4.644}, {"member": "Cu(100)", "r²SCAN+rVV10": -4.473, "PBEsol": -4.405, "RPBE": -3.207}, {"member": "Rh(100)", "note": "Its own record lists a doubt.", "PBEsol": -4.635, "r²SCAN+rVV10": -4.615, "RPBE": -3.36}, {"member": "Pd(100)", "note": "Its own record lists a doubt.", "PBEsol": -4.095, "r²SCAN+rVV10": -4.105, "RPBE": -2.839}, {"member": "Ag(100)", "r²SCAN+rVV10": -3.893, "PBEsol": -3.817, "RPBE": -2.629}, {"member": "Ir(100)", "r²SCAN+rVV10": -5.014, "PBEsol": -4.998, "RPBE": -3.694}, {"member": "Pt(100)", "note": "Its own record lists a doubt.", "r²SCAN+rVV10": -4.439, "PBEsol": -4.43, "RPBE": -3.156}, {"member": "Au(100)", "r²SCAN+rVV10": -4.014, "PBEsol": -3.967, "RPBE": -2.739}], "agreement": {"margin": 0.02, "all methods": {"on_each_member's_sign": {"agree": 10, "disagree": 0}, "on_each_pair's_order": {"agree": 43, "disagree": 1, "too_close_to_tell": 1}}, "RPBE against r²SCAN+rVV10": {"on_each_member's_sign": {"agree": 10, "disagree": 0}, "on_each_pair's_order": {"agree": 44, "disagree": 0, "too_close_to_tell": 1}, "mean_difference": 1.25, "mean_absolute_difference_as_percent_of_the_mean_size": 27.5, "mean_absolute_difference_in_changes_between_members_as_percent_of_their_mean_size": 10.9}, "PBEsol against r²SCAN+rVV10": {"on_each_member's_sign": {"agree": 8, "disagree": 0}, "on_each_pair's_order": {"agree": 27, "disagree": 1}, "mean_difference": 0.0173, "mean_absolute_difference_as_percent_of_the_mean_size": 0.9, "mean_absolute_difference_in_changes_between_members_as_percent_of_their_mean_size": 8.6}}}, {"quantity": "Ehrlich–Schwoebel barrier, by a hop, in eV", "methods_and_checks": ["Plane-wave PAW in the DFT code. Sites and paths were searched on a learned potential that was corrected to each member's first method, and were converged in every semilocal one, while any hybrid's values are single points. The steps lie only four to six rows apart, and wider terraces weren't tried. That, the slab's thinness and its k-mesh can each move a small value by a large part of itself. An Ehrlich–Schwoebel barrier is the descent's saddle less that of the terrace's hop. Against 5 measured barriers along steps, r²SCAN+rVV10's median error is 35% (0.27 eV), and against 10 measured Ehrlich–Schwoebel barriers it is 0.15 eV (120% of their mean size), with 0.68 eV the worst. PBEsol's are 39% and 136%, and RPBE's 30% and 98%. Always guessing the median measured value would err by 18% and 0.05 eV (44%), so both miss our marks. It was noticed afterwards that one measured descent probably counts from a trap at the step's brink. Counted so, r²SCAN+rVV10's median error falls to 0.10 eV (85%), which still misses. Real steps have kinks, at which descent can be easier."], "members": [{"member": "fcc Co(100)", "RPBE": 0.294, "r²SCAN+rVV10": 0.229}, {"member": "Ni(100)", "RPBE": 0.279, "r²SCAN+rVV10": 0.569}, {"member": "Cu(100)", "r²SCAN+rVV10": 0.479, "PBEsol": 0.471, "RPBE": 0.324}, {"member": "Rh(100)", "note": "Its own record lists a doubt.", "PBEsol": 0.313, "r²SCAN+rVV10": 0.372, "RPBE": 0.223}, {"member": "Pd(100)", "note": "Its own record lists a doubt.", "PBEsol": 0.314, "r²SCAN+rVV10": 0.382, "RPBE": 0.219}, {"member": "Ag(100)", "r²SCAN+rVV10": 0.336, "PBEsol": 0.306, "RPBE": 0.172}, {"member": "Ir(100)", "r²SCAN+rVV10": 0.222, "PBEsol": 0.185, "RPBE": 0.11}, {"member": "Pt(100)", "note": "Its own record lists a doubt.", "r²SCAN+rVV10": 0.199, "PBEsol": 0.158, "RPBE": 0.081}, {"member": "Au(100)", "r²SCAN+rVV10": 0.211, "PBEsol": 0.193, "RPBE": 0.084}], "agreement": {"margin": 0.02, "r²SCAN+rVV10 against RPBE": {"on_each_member's_sign": {"agree": 9, "disagree": 0}, "on_each_pair's_order": {"agree": 26, "disagree": 4, "too_close_to_tell": 6}, "mean_difference": 0.135, "mean_absolute_difference_as_percent_of_the_mean_size": 75.2, "mean_absolute_difference_in_changes_between_members_as_percent_of_their_mean_size": 85.1}, "PBEsol against RPBE": {"on_each_member's_sign": {"agree": 7, "disagree": 0}, "on_each_pair's_order": {"agree": 16, "disagree": 0, "too_close_to_tell": 5}, "mean_difference": 0.104, "mean_absolute_difference_as_percent_of_the_mean_size": 59.9, "mean_absolute_difference_in_changes_between_members_as_percent_of_their_mean_size": 31.3}}}, {"quantity": "Ehrlich–Schwoebel barrier, by exchange, in eV", "methods_and_checks": ["Plane-wave PAW in the DFT code. Sites and paths were searched on a learned potential that was corrected to each member's first method, and were converged in every semilocal one, while any hybrid's values are single points. The steps lie only four to six rows apart, and wider terraces weren't tried. That, the slab's thinness and its k-mesh can each move a small value by a large part of itself. An Ehrlich–Schwoebel barrier is the descent's saddle less that of the terrace's hop. Against 5 measured barriers along steps, r²SCAN+rVV10's median error is 35% (0.27 eV), and against 10 measured Ehrlich–Schwoebel barriers it is 0.15 eV (120% of their mean size), with 0.68 eV the worst. PBEsol's are 39% and 136%, and RPBE's 30% and 98%. Always guessing the median measured value would err by 18% and 0.05 eV (44%), so both miss our marks. It was noticed afterwards that one measured descent probably counts from a trap at the step's brink. Counted so, r²SCAN+rVV10's median error falls to 0.10 eV (85%), which still misses. Real steps have kinks, at which descent can be easier."], "members": [{"member": "fcc Co(100)", "RPBE": 0.365, "r²SCAN+rVV10": 0.145}, {"member": "Ni(100)", "RPBE": 0.241, "r²SCAN+rVV10": 0.222}, {"member": "Cu(100)", "r²SCAN+rVV10": -0.092, "PBEsol": -0.112, "RPBE": -0.054}, {"member": "Rh(100)", "note": "Its own record lists a doubt.", "PBEsol": 0.616, "r²SCAN+rVV10": 0.538, "RPBE": 0.585}, {"member": "Pd(100)", "note": "Its own record lists a doubt.", "PBEsol": 0.111, "r²SCAN+rVV10": 0.107, "RPBE": 0.142}, {"member": "Ag(100)", "r²SCAN+rVV10": -0.411, "PBEsol": -0.395, "RPBE": -0.346}, {"member": "Pt(100)", "note": "Its own record lists a doubt.", "r²SCAN+rVV10": 0.321, "PBEsol": 0.345, "RPBE": 0.365}, {"member": "Au(100)", "r²SCAN+rVV10": -0.479, "PBEsol": -0.458, "RPBE": -0.429}], "agreement": {"margin": 0.02, "r²SCAN+rVV10 against RPBE": {"on_each_member's_sign": {"agree": 8, "disagree": 0}, "on_each_pair's_order": {"agree": 26, "disagree": 1, "too_close_to_tell": 1}, "mean_difference": -0.0647, "mean_absolute_difference_as_percent_of_the_mean_size": 20.5, "mean_absolute_difference_in_changes_between_members_as_percent_of_their_mean_size": 13.3}, "PBEsol against RPBE": {"on_each_member's_sign": {"agree": 6, "disagree": 0}, "on_each_pair's_order": {"agree": 15, "disagree": 0}, "mean_difference": -0.026, "mean_absolute_difference_as_percent_of_the_mean_size": 11.3, "mean_absolute_difference_in_changes_between_members_as_percent_of_their_mean_size": 7.2}}}]}